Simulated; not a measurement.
{"formula": "Cu2ZrTeSeS", "space_group": "C2/m", "property": "large polarons", "method": {"name": "r²SCAN, by Fröhlich's model and Feynman's solution of it, from the band masses, the Born charges and the vibrations at Γ", "program": "dft", "known_error": "In our tests on six simple semiconductors and halides, the electrons' coupling lay within 20% of the value that follows from measurements in five (listed by Devreese, arXiv:cond-mat/0004497) and was half of it in CuCl (whose measured phonon we took from memory), and holes, edges of d or f bands and compounds of Pb, Bi or Po weren't tested."}, "notes": ["Spin–orbit coupling is left out. Where an edge is made of the levels of Te or Se, other than s levels, it can change that carrier's mass severalfold, and the other values change with the mass.", "Masses are in electron masses, at the polar phonons' energy from each band edge, and α is the Fröhlich coupling. The model leaves out short-range forces, which can trap a carrier whatever its α.", "Here k is in the reciprocal vectors of the cell that is given.", "The remaining notes are on the crystal's structure and ground state.", "r²SCAN puts Cu's and Ag's filled d levels too high, so such a compound's gap is typically 0.6 to 1.1 eV too narrow, and can close."], "caution": "Some of these results are doubtful; see the notes after them.", "values": {"electron_frohlich_coupling": 0.435, "electron_polaron_binding_meV": 11, "electron_polaron_mass_m_e": 0.88, "hole_frohlich_coupling": 0.281, "hole_polaron_binding_meV": 7.2, "hole_polaron_mass_m_e": 0.32, "mean_longitudinal_polar_phonon_meV": 25}, "structure": {"cell": {"a": 19.474, "b": 3.951, "c": 7.251, "beta": 99.82}, "sites": [["Cu", "4i", 0.0435, 0, 0.1631], ["Cu", "4i", 0.289, 0, 0.5767], ["Zr", "4i", 0.3622, 0, 0.9545], ["Te", "4i", 0.2511, 0, 0.2196], ["Se", "4i", 0.4162, 0, 0.6553], ["S", "4i", 0.0787, 0, 0.869]], "relaxed_in": "r²SCAN", "starting_structure": "a calculated one from the Open Quantum Materials Database"}, "ground_state": {"method": "r²SCAN", "program": "dft", "energy_above_hull_meV_per_atom": 33, "magnetic_order": "none"}, "notes_on_the_results": {"notes": ["ε∞ is 11.12 and ε₀ is 14.6, and 1/ε∞ − 1/ε₀, as a mean over directions, is 0.0196. The longitudinal polar modes that screen most lie between 16 and 40 meV.", "Electrons, at the zone-boundary point k = (0, 0, 0.5): the conductivity mass is 0.80, and α uses ⟨√m⟩² = 0.96. Summed over the polar modes, α is 0.43, and with a mean phonon of 25 meV the length √(ħ/2mω) is 12.5 Å. The polaron is bound by 11.1 meV, and its mass is 0.88. With the band's anisotropy, the coupling is taken to add to the polaron's mass as α = 0.58 would in a round band. By direction and band, the masses run from about 0.39 to 2.7 or more, so one mass stands for them only roughly.", "Holes, at Γ: the conductivity mass is 0.30, and α uses ⟨√m⟩² = 0.41. Summed over the polar modes, α is 0.28, and with a mean phonon of 26 meV the length √(ħ/2mω) is 19.0 Å. The polaron is bound by 7.2 meV, and its mass is 0.32. With the band's anisotropy, the coupling is taken to add to the polaron's mass as α = 0.43 would in a round band. By direction and band, the masses run from about 0.13 to 1.9 or more, so one mass stands for them only roughly.", "With so narrow a calculated gap, ε∞ and a light band's mass can be far off, and the polarons' values with them."]}, "run_times": {"this_property": ["r²SCAN DFPT Γ-point phonons, permittivity and Born charges with their ground state (12 atoms, 150 k-points, further k-points of its own for the field's response): 4.1 min on 16 vCPUs (Intel Xeon).", "r²SCAN single point with band energies, 2 runs (12 atoms, 96 k-points, bands at 105 k-points): 8 to 24 s each on 16 vCPUs.", "r²SCAN single point with band energies (12 atoms, 96 k-points, bands at 5 k-points): 35 s on 4 vCPUs (Intel Xeon).", "Together these used 77 vCPU-minutes."]}}